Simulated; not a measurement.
{"formula": "Cr2CoIr", "space_group": "I4/mmm", "property": "magnetic moments under pressure", "method": {"name": "r²SCAN, from cells of slightly less and more volume with the shape and atoms relaxed, at 0 K", "program": "dft", "known_error": "In our tests of r²SCAN on three strongly magnetic metals, the net moment's fall with pressure was within 12% of the measured one in two of them, but three times too small in YFe₂, and in 29 crystals whose d ln m/d ln V was 1 or more, another meta-GGA found no magnetic order in half, and typically differed by a factor of two in the rest."}, "notes": ["r²SCAN can give V, Cr or Mn moments that are too large, or that the real metal lacks, and may then make it far too soft. In one test, on ten metals in which a third or more of the atoms were of those elements and had at least 1 μB, three bulk moduli were 24 to 43% below the measured ones, and the rest within 18%.", "The values leave out spin–orbit coupling.", "The remaining notes are on the crystal's structure and ground state.", "r²SCAN puts the magnetic metals Cr, Fe and Co too low in energy beside many of their compounds, so one that has been made can seem unstable, most of all where that element is among its competing phases.", "r²SCAN can give a metal moments that are too large, or that the real one lacks, and can choose the wrong order.", "r²SCAN's large moments on Cr made several metals' volumes over 5% too large in our tests."], "caution": "Some of these results are doubtful; see the notes after them.", "structure": {"cell": {"a": 3.652, "c": 7.689}, "sites": [["Cr", "4d", 0, 0.5, 0.25], ["Co", "2a", 0, 0, 0], ["Ir", "2b", 0, 0, 0.5]], "relaxed_in": "r²SCAN", "starting_structure": "a calculated one from the Alexandria database"}, "values": {"log_moment_slope_with_log_volume": 2.1, "hydrostatic_bulk_modulus_GPa": 153}, "ground_state": {"method": "r²SCAN", "program": "dft", "energy_above_hull_meV_per_atom": 102, "magnetic_order": "antiferromagnetic"}, "notes_on_the_results": {"notes": ["With 2% less and more volume (steps of 0.02 in ln V), and the shape and atoms relaxed, in the same magnetic order, the pressure changes by +2.99 and −3.15 GPa, which is a bulk modulus of 153 GPa. Each 1% of volume changes a by 0.23% and c by 0.54%.", "The integral of the spin density's size, which is 1.86 μB per atom, changes by −4.66% when squeezed and by +3.74% when stretched, so d ln m/d ln V is 2.10.", "Its elastic constants give a hydrostatic bulk modulus of 165 GPa instead, so the modulus and any slopes are rough.", "The remaining notes are on the crystal's structure and ground state.", "In its magnetic order, a distortion strains the crystal by up to 2.2% and shifts atoms by up to 0.02 Å, which is averaged out in the structure that is given."]}, "run_times": {"this_property": ["r²SCAN relaxation in a fixed cell, 8 runs (8 atoms, 880 k-points, spin-polarised): from 10 s (1 step) to 24 s (3 steps) on 16 vCPUs, summing to 2.4 min."]}}